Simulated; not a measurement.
{"formula": "Ba5GeBr5", "space_group": "C2/m", "property": "plasma frequency and Fermi velocity", "method": {"name": "r²SCAN+rVV10", "program": "The DFT code and BoltzTraP2 26.3.1", "known_error": "In our tests on 28 metals, its plasma frequencies missed the measured ones by 13% in the median and were mostly too high, most of all in the magnets Fe and FeSn, at 1.7 and 2.6 times the measured."}, "notes": ["BoltzTraP2 interpolated the bands from 138 irreducible k-points. The sums over the Fermi surface are at 300 K, without spin–orbit coupling. The plasma frequency is Drude's, unscreened. All electrons are taken to have one mean free path λ, which isn't calculated. Correlations that make electrons heavier are left out."], "structure": {"cell": {"a": 14.828, "b": 6.604, "c": 9.41, "beta": 108.58}, "sites": [["Ba", "2a", 0, 0, 0], ["Ba", "4i", 0.3428, 0, 0.6783], ["Ba", "4i", 0.3413, 0, 0.1621], ["Ge", "2b", 0, 0.5, 0], ["Br", "2d", 0, 0.5, 0.5], ["Br", "4i", 0.1681, 0, 0.8283], ["Br", "4i", 0.1715, 0, 0.339]], "relaxed_in": "r²SCAN+rVV10", "starting_structure": "a calculated one from the Alexandria database"}, "values": {"plasma_frequency_eV": 1.97, "rms_fermi_velocity_1e5_m_per_s": 4.4, "resistivity_times_mean_free_path_1e-16_ohm_m2": 57.1, "lowest_plasma_frequency_eV": 1.65, "highest_plasma_frequency_eV": 2.27, "resistivity_times_mean_free_path_along_best_axis_1e-16_ohm_m2": 44.9, "resistivity_times_mean_free_path_along_worst_axis_1e-16_ohm_m2": 75.8}, "ground_state": {"method": "r²SCAN+rVV10", "program": "dft", "energy_above_hull_meV_per_atom": 30, "magnetic_order": "none"}, "notes_on_the_results": {"notes": ["The plasma frequency is 2.27 eV along b, 1.94 at 15° from [10−1] and 1.65 at 12° from [101], with a root mean square of 1.97. On their own k-mesh, these sums have 0.30 states per eV and atom at the Fermi level.", "The resistivity times λ is 44.9 × 10⁻¹⁶ Ω m² along b, 58.7 at 16° from [10−1] and 75.8 at 10° from [101], with a harmonic mean of 57.1."]}, "run_times": {"this_property": ["r²SCAN+rVV10 single point with band energies, 3 runs (11 atoms, 120 k-points): from 22 s (bands at 58 k-points) to 42 s (bands at 320 k-points) on 16 vCPUs (Intel Xeon), summing to 93 s.", "BoltzTraP2, band interpolation and Boltzmann transport, 2 runs (11 atoms, 4 bands): 2 s (58 irreducible k-points) and 2 s (138 irreducible k-points) on 4 vCPUs (AMD EPYC).", "Together these used 25 vCPU-minutes."]}}